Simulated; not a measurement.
{"material": "amorphous SiO₂/largely crystalline HfO₂ with an oxide layer of 50% Ge and 50% Ho", "family": "dipole layers between amorphous silica and largely crystalline hafnia", "design": {"dopant": "Ho", "codopant": "Ge", "share": 50}, "added_cations_1e14_per_cm2": {"Ge": 3.63, "Ho": 3.63}, "method": "Learned potentials made this structure. NEP89 quenched the two films, and PET-MAD relaxed them, and then, with every mass set to 25 u, melted the middle of the stack at 5000 K, held it at 3200 K for 4.5 ps, cooled it to 1400 K in 9 ps and then to 100 K, and relaxed it. r²SCAN in our DFT code at 500 eV (PAW, Γ point, dipole correction) then relaxed it for up to 12 steps, towards 0.12 eV/Å. Atoms tagged 0 stayed where the potentials put them, and those tagged 2 moved as one body. The undoped stacks' and crystalline oxides' values were calculated beforehand in our DFT code, with the same PAW files. A threshold shift is the vacuum step of a blank, which is the same stack with a layer of HfO₂, less this stack's. The learned potential is poor for open 4f shells, so it melted Y in place of Ho, and only the DFT relaxation tells the two apart. There Ho is trivalent, with its 4f electrons held in the core, so their levels are left out of the gap.", "check_against_measurements": "This method missed its check: for six elements, differences between mean shifts were 0.32 V off, where 0.25 was allowed and predicting no change gives 0.44. That supports a large change's direction, and not its size. The other quantities are unchecked. No measured shift was compared for Ge. No measured shift was compared for Ho.", "limits": "There is no silicon channel, gate metal or fixed charge, and the layer was put at the interface by hand. The potentials have no explicit long-range electrostatics. PET-MAD's energies favour large dipoles more than r²SCAN's do, so it probably exaggerates differences between layers. The slab's free faces can set its gap. The melt's height is fixed by an assumed volume for each oxide, which the added thickness mostly repeats.", "note": "This is one small glass. Its step scatters from glass to glass by 0.6 to 1.2 V, depending on the layer, so only the mean of many is a prediction. A state's shares are as our DFT code divides it among the atoms, and another division would give other shares.", "caution": "Some of these results are doubtful; see the notes after them.", "zero_of_the_shifts": "The blank only adds HfO₂ to HfO₂, which should shift nothing, yet its vacuum step lies 0.26 ± 0.05 V from that of the stack with no layer, for an unknown cause. So the zero of these shifts is unsure by about that much, and those from the blank were mostly more negative than the measured ones. This layer's mean shift is negative from the blank and positive from the stack with no layer, so the calculation doesn't show which way it moves a threshold.", "threshold_shift_of_all_cells_V": {"mean": -0.225, "standard_error": 0.069, "cells": 126, "mean_from_the_stack_with_no_layer": 0.033}, "r2SCAN": {"vacuum_step_hafnia_less_silica_eV": -2.263, "slab_gap_eV": 3.546, "highest_filled_state_shares": {"O": 0.94, "Si": 0.05, "Hf": 0.0, "Ho": 0.0, "Ge": 0.0}, "lowest_empty_state_shares": {"O": 0.48, "Si": 0.0, "Hf": 0.35, "Ho": 0.02, "Ge": 0.15}, "threshold_shift_V": 0.473, "largest_force_left_eV_per_angstrom": 0.389, "dopants": {"Ge": {"effective_coordination_number": 4.16, "oxygen_bond_angstrom": 1.795, "share_of_its_oxygens_on_Si": 0.18, "share_of_its_oxygens_on_Hf": 0.82}, "Ho": {"effective_coordination_number": 5.75, "oxygen_bond_angstrom": 2.263, "share_of_its_oxygens_on_Si": 0.35, "share_of_its_oxygens_on_Hf": 0.65}}, "Si_O_Si_bridges": 43, "oxygens_on_one_Si": 10, "O_O_bonds": 0}, "structure_from_the_learned_potentials": {"cell_angstrom": [10.5, 10.5, 29.0], "elements": "O O Si O Si O Si O O O O Si O Si O O Si O O O O O O Si O O O O Si O O O Si Si Si O O Si O O Si O Si O O Si Si O O Si O Si Si O Si Si O O O O O O O O O O O Si O O Si Si Hf O O Hf O Hf Hf O O O O O O Hf O Hf O O O O O Hf Hf O Hf Hf O O Hf Hf O O Hf Hf Hf O O Hf O Hf O O O O O O Hf Hf O O O Hf O Hf O O O O O O O O O O O O Hf O O O Hf Hf O O O O Ho O O O O O O Ge Ge Ho Ge O Ge Ho Ho O O O", "tags": "1110001100010010101011111100111101111010010011000101000010111001101101012222221122122222112122221221112112112121112222121212112111211111211211211111111111111111111111", "positions_angstrom": [[6.575, 2.332, 11.548], [3.657, 5.729, 9.602], [2.153, 7.658, 11.244], [10.055, 2.446, 8.945], [4.059, 4.326, 5.995], [10.076, 6.903, 7.787], [4.748, 6.698, 10.308], [8.206, 0.697, 12.729], [9.13, 8.247, 5.908], [6.52, 6.773, 7.75], [8.006, 0.011, 5.84], [5.128, 1.587, 11.672], [5.602, 4.932, 5.929], [1.937, 6.441, 5.687], [1.482, 7.549, 9.719], [5.473, 0.71, 6.577], [8.959, 3.476, 14.918], [7.048, 4.171, 7.982], [6.281, 8.01, 12.27], [9.766, 10.467, 7.693], [8.879, 0.351, 10.152], [5.298, 8.001, 9.522], [4.434, 1.132, 10.273], [3.07, 1.582, 9.469], [5.183, 3.567, 9.46], [8.498, 6.28, 12.242], [3.003, 5.303, 5.149], [2.064, 6.485, 7.312], [9.12, 10.344, 11.681], [7.702, 2.976, 13.883], [2.715, 3.159, 9.588], [6.089, 5.706, 10.398], [3.913, 1.186, 6.421], [7.837, 7.586, 11.665], [6.598, 4.366, 9.556], [5.417, 0.282, 12.603], [1.252, 6.923, 12.305], [9.46, 9.825, 6.203], [9.332, 2.788, 11.728], [7.665, 1.368, 8.035], [1.809, 9.397, 5.944], [7.845, 7.76, 9.99], [6.841, 5.403, 6.926], [6.835, 9.361, 7.953], [8.799, 8.839, 12.03], [9.576, 3.492, 10.192], [6.793, 7.977, 8.809], [0.389, 10.054, 5.419], [3.007, 0.001, 5.712], [2.794, 2.606, 13.292], [3.948, 2.685, 5.703], [3.753, 4.249, 9.04], [1.074, 7.456, 8.147], [0.328, 6.162, 5.382], [9.141, 1.09, 8.709], [9.542, 6.713, 6.26], [4.171, 2.669, 12.408], [3.537, 4.511, 7.476], [9.749, 4.796, 14.608], [4.767, 3.729, 20.224], [8.02, 3.972, 10.137], [3.166, 1.264, 7.867], [1.465, 8.93, 7.507], [0.1, 4.645, 10.411], [2.321, 9.238, 11.61], [2.218, 7.992, 5.182], [0.132, 0.123, 12.101], [7.946, 2.261, 12.413], [8.254, 5.712, 6.147], [1.854, 0.892, 10.285], [6.946, 0.243, 7.083], [1.67, 0.172, 11.724], [9.884, 8.797, 23.414], [2.88, 2.299, 21.845], [8.129, 4.703, 23.84], [8.133, 0.889, 22.325], [9.878, 2.302, 21.842], [4.631, 0.889, 22.328], [6.243, 7.814, 16.27], [8.107, 6.487, 20.053], [2.881, 7.547, 21.829], [1.132, 9.941, 23.846], [8.097, 1.133, 20.161], [8.135, 9.946, 23.846], [9.882, 5.02, 22.026], [6.383, 8.798, 23.418], [6.381, 10.274, 22.036], [1.134, 6.135, 22.308], [4.662, 1.152, 20.102], [6.023, 6.352, 18.157], [4.629, 9.945, 23.851], [9.986, 6.598, 18.012], [9.887, 7.548, 21.826], [2.883, 3.553, 23.427], [6.382, 3.556, 23.422], [8.13, 2.26, 23.798], [2.959, 2.633, 19.787], [9.88, 3.554, 23.424], [9.884, 10.274, 22.03], [1.041, 0.408, 16.187], [1.139, 0.11, 18.319], [6.396, 7.728, 19.677], [4.633, 2.258, 23.802], [1.113, 6.499, 20.18], [4.63, 0.057, 18.292], [1.132, 0.888, 22.324], [9.843, 7.756, 19.648], [1.22, 8.986, 19.544], [1.132, 7.499, 23.784], [8.182, 10.498, 18.423], [1.132, 4.697, 23.842], [3.044, 0.354, 15.22], [9.81, 9.132, 17.794], [2.974, 9.398, 17.136], [6.382, 5.021, 22.02], [8.135, 7.505, 23.78], [6.377, 2.3, 21.842], [2.884, 5.018, 22.028], [2.837, 7.801, 19.816], [8.133, 6.138, 22.306], [8.206, 0.626, 16.378], [4.634, 4.702, 23.842], [8.112, 8.953, 19.768], [2.882, 8.796, 23.416], [1.178, 1.16, 20.147], [9.872, 7.811, 16.194], [1.128, 2.254, 23.799], [4.519, 8.928, 19.591], [6.026, 3.784, 18.039], [6.421, 9.022, 14.783], [6.384, 7.55, 21.828], [2.801, 6.841, 18.074], [1.249, 3.674, 19.983], [10.038, 3.885, 18.102], [4.754, 0.625, 16.305], [9.94, 2.138, 14.881], [4.636, 7.504, 23.78], [8.109, 3.671, 19.793], [6.452, 2.558, 19.776], [2.882, 10.272, 22.033], [3.282, 4.238, 18.317], [4.577, 6.357, 20.142], [4.632, 6.136, 22.307], [9.941, 2.674, 19.708], [9.904, 1.142, 18.331], [6.387, 9.06, 17.865], [2.308, 0.967, 13.045], [4.393, 7.132, 15.898], [1.233, 5.156, 18.357], [8.014, 3.58, 16.253], [3.843, 9.356, 14.181], [8.031, 6.939, 16.264], [6.431, 1.17, 18.202], [9.719, 9.376, 15.012], [2.885, 1.215, 18.252], [9.82, 0.54, 15.549], [5.439, 9.186, 13.317], [8.16, 5.025, 17.944], [2.89, 7.701, 16.525], [3.314, 2.281, 14.835], [4.838, 4.96, 18.841], [0.06, 5.221, 12.509], [6.465, 2.042, 16.081], [1.319, 7.333, 15.889], [3.75, 7.244, 11.464], [1.727, 3.704, 13.027]]}, "structure_after_r2SCAN": {"cell_angstrom": [10.5, 10.5, 29.0], "elements": "O O Si O Si O Si O O O O Si O Si O O Si O O O O O O Si O O O O Si O O O Si Si Si O O Si O O Si O Si O O Si Si O O Si O Si Si O Si Si O O O O O O O O O O O Si O O Si Si Hf O O Hf O Hf Hf O O O O O O Hf O Hf O O O O O Hf Hf O Hf Hf O O Hf Hf O O Hf Hf Hf O O Hf O Hf O O O O O O Hf Hf O O O Hf O Hf O O O O O O O O O O O O Hf O O O Hf Hf O O O O Ho O O O O O O Ge Ge Ho Ge O Ge Ho Ho O O O", "tags": "1110001100010010101011111100111101111010010011000101000010111001101101012222221122122222112122221221112112112121112222121212112111211111211211211111111111111111111111", "positions_angstrom": [[6.665, 2.195, 11.444], [3.674, 5.706, 9.602], [2.174, 7.652, 11.247], [10.055, 2.446, 8.945], [4.059, 4.326, 5.995], [10.076, 6.903, 7.787], [4.756, 6.673, 10.315], [8.282, 0.683, 12.695], [9.13, 8.247, 5.908], [6.52, 6.773, 7.75], [8.006, 0.011, 5.84], [5.168, 1.586, 11.617], [5.602, 4.932, 5.929], [1.937, 6.441, 5.687], [1.5, 7.55, 9.725], [5.473, 0.71, 6.577], [9.427, 3.183, 14.663], [7.048, 4.171, 7.982], [6.41, 8.001, 12.177], [9.766, 10.467, 7.693], [8.886, 0.343, 10.148], [5.322, 7.988, 9.558], [4.452, 1.054, 10.265], [3.097, 1.556, 9.448], [5.195, 3.546, 9.461], [8.582, 6.241, 12.176], [3.003, 5.303, 5.149], [2.064, 6.485, 7.312], [9.218, 10.311, 11.638], [8.01, 2.951, 13.677], [2.745, 3.129, 9.612], [6.105, 5.693, 10.406], [3.913, 1.186, 6.421], [7.959, 7.549, 11.576], [6.598, 4.362, 9.546], [5.338, 0.372, 12.764], [1.253, 6.945, 12.319], [9.46, 9.825, 6.203], [9.484, 2.729, 11.56], [7.665, 1.368, 8.035], [1.809, 9.397, 5.944], [7.909, 7.735, 9.927], [6.841, 5.403, 6.926], [6.835, 9.361, 7.953], [8.918, 8.804, 11.966], [9.597, 3.543, 10.089], [6.793, 7.977, 8.809], [0.389, 10.054, 5.419], [3.007, 0.001, 5.712], [2.888, 2.713, 13.11], [3.948, 2.685, 5.703], [3.762, 4.228, 9.032], [1.074, 7.456, 8.147], [0.328, 6.162, 5.382], [9.141, 1.09, 8.709], [9.542, 6.713, 6.26], [4.281, 2.772, 12.238], [3.537, 4.511, 7.476], [10.056, 4.611, 14.506], [5.575, 3.605, 19.646], [8.007, 3.937, 10.16], [3.166, 1.264, 7.867], [1.465, 8.93, 7.507], [0.067, 4.746, 10.261], [2.368, 9.226, 11.621], [2.218, 7.992, 5.182], [0.211, 0.177, 12.053], [8.087, 2.25, 12.207], [8.254, 5.712, 6.147], [1.866, 0.828, 10.188], [6.946, 0.243, 7.083], [1.752, 0.174, 11.653], [10.747, 8.693, 22.762], [3.743, 2.196, 21.193], [8.992, 4.6, 23.189], [8.996, 0.786, 21.674], [10.742, 2.198, 21.19], [5.494, 0.786, 21.677], [7.14, 7.704, 15.771], [8.962, 6.351, 19.407], [3.744, 7.444, 21.177], [1.995, 9.838, 23.194], [8.88, 1.031, 19.563], [8.998, 9.842, 23.194], [10.746, 4.916, 21.374], [7.246, 8.695, 22.766], [7.244, 10.171, 21.384], [1.997, 6.032, 21.657], [5.504, 1.064, 19.466], [6.893, 6.419, 17.471], [5.492, 9.841, 23.199], [10.819, 6.425, 17.373], [10.75, 7.444, 21.174], [3.746, 3.449, 22.775], [7.245, 3.452, 22.77], [8.993, 2.156, 23.146], [3.806, 2.571, 19.143], [10.744, 3.45, 22.772], [10.747, 10.17, 21.378], [1.747, 0.377, 15.746], [1.958, -0.04, 17.84], [7.28, 7.65, 19.047], [5.496, 2.154, 23.15], [2.001, 6.353, 19.492], [5.457, -0.022, 17.736], [1.995, 0.785, 21.672], [10.721, 7.573, 19.0], [2.055, 8.873, 19.078], [1.995, 7.396, 23.132], [9.012, 10.367, 17.893], [1.996, 4.594, 23.19], [3.612, 0.522, 14.92], [10.755, 8.964, 17.257], [3.726, 9.335, 16.711], [7.245, 4.917, 21.369], [8.998, 7.402, 23.128], [7.24, 2.197, 21.19], [3.747, 4.914, 21.376], [3.694, 7.696, 19.107], [8.996, 6.035, 21.655], [9.123, 0.086, 15.826], [5.497, 4.598, 23.19], [9.01, 8.824, 19.191], [3.745, 8.693, 22.764], [2.044, 1.087, 19.553], [10.806, 7.683, 15.622], [1.991, 2.151, 23.147], [5.388, 8.834, 19.015], [6.97, 3.926, 17.636], [6.906, 9.359, 14.53], [7.247, 7.447, 21.176], [3.706, 6.807, 17.351], [2.115, 3.618, 19.291], [10.947, 3.754, 17.389], [5.405, 0.687, 15.75], [10.416, 1.915, 14.277], [5.499, 7.401, 23.128], [9.035, 3.552, 19.141], [7.318, 2.487, 19.108], [3.745, 10.169, 21.381], [4.163, 4.164, 17.681], [5.457, 6.257, 19.498], [5.496, 6.033, 21.655], [10.829, 2.603, 19.046], [10.72, 0.995, 17.795], [7.252, 9.014, 17.311], [2.493, 1.025, 12.87], [5.34, 7.11, 15.243], [2.132, 5.078, 17.615], [8.648, 2.89, 16.032], [4.095, 9.08, 14.123], [8.925, 6.955, 15.55], [7.264, 1.046, 17.536], [10.77, 9.203, 14.355], [3.675, 1.148, 17.62], [10.648, 0.321, 14.95], [5.672, 9.152, 13.264], [9.048, 4.816, 17.256], [3.787, 7.761, 15.721], [3.407, 2.461, 14.638], [5.667, 4.899, 18.282], [0.124, 5.218, 12.361], [7.377, 1.129, 15.108], [2.197, 7.147, 15.302], [3.763, 7.207, 11.475], [1.799, 3.758, 12.754]]}, "notes_on_the_results": {"known_limit": "Where our DFT code holds a lanthanide's 4f shell in the core, it uses pslibrary's PAW files with an added f projector. That projector was set by agreement with VASP, so a repeat in VASP isn't wholly independent. "}, "run_times": ["melt and quench of 2 cells with the learned potential PET-MAD, 64 runs (166 atoms): 2,345 to 5,804 s each on 4 vCPUs (AMD EPYC, Intel Xeon).", "r²SCAN relaxation in our DFT code, 127 runs (166 atoms): 104 to 1,293 s each on 16 vCPUs (AMD EPYC, Intel Xeon).", "HSE06 single point in our DFT code, 4 runs (166 atoms): 643 to 992 s each on 16 vCPUs (AMD EPYC)."]}